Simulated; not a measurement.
{"formula": "Ni6SbAs", "space_group": "P4/mmm", "property": "orbital make-up of the electronic states", "method": {"name": "r²SCAN, with Löwdin's projections of the states", "program": "our DFT code", "known_error": "In our tests on 61 crystals, our DFT code and VASP agreed within 0.05 eV on a centre and 1 point on a share nine times in ten, but another choice of orbitals often changes a share by 10 to 60% of itself, and typically moves a centre by 0.1 eV, or by 0.3 for an early metal's d and 0.7 for a metal's p."}, "notes": ["Our DFT code projects the states on free atoms' orbitals, made orthogonal by Löwdin's method, and our own script averages over energy, so counts and shares are approximate.", "A shell's centre is the mean energy of the middle 80% of its filled states, over all its element's atoms, and its marks are the means around their 10% and 90% points. Its count includes its share of the bonds, so a formally empty shell has one too.", "Energies are from the Fermi level, and states are counted down to −12 eV, or −17 for Sb 5s, Sb 5p, As 4s and As 4p. A shell may have gaps between its marks, so its centre is a mean and needn't be a level. Weight in a distant band can pull a mark far out, and the centre too.", "Densities of states are of both spins, and are converged to about 5%, except beside narrow peaks and in dips. Those at the Fermi level are averaged over about 0.1 eV, so beside a steep edge they take in its tail.", "The rest of the states lies in shells that aren't named, such as most elements' outer s, or in no orbital, as between the atoms. Most metals' empty p shells aren't projected on, so their neighbours' counts and shares take in part of that weight.", "These states are calculated without spin–orbit coupling, which would split Sb 5p."], "caution": "The crystal's structure or ground state is in some doubt; see the notes after the results.", "values": {"filled_shells": {"Ni 3d": {"electrons_per_atom": 8.9, "centre_eV": -2.08, "lower_mark_eV": -4.0, "upper_mark_eV": -0.8}, "Sb 5s": {"electrons_per_atom": 1.6, "centre_eV": -11.14, "lower_mark_eV": -12.8, "upper_mark_eV": -4.7}, "Sb 5p": {"electrons_per_atom": 3.5, "centre_eV": -5.55, "lower_mark_eV": -7.8, "upper_mark_eV": -2.6}, "As 4s": {"electrons_per_atom": 1.7, "centre_eV": -12.76, "lower_mark_eV": -14.0, "upper_mark_eV": -6.0}, "As 4p": {"electrons_per_atom": 3.7, "centre_eV": -5.77, "lower_mark_eV": -7.7, "upper_mark_eV": -2.7}}, "states_at_the_fermi_level_per_eV_per_atom": 0.88, "mean_states_per_eV_per_atom_in_ranges_from_the_fermi_level": {"−1.5 to 0 eV": 1.7, "−0.3 to 0 eV": 0.9, "0 to 0.3 eV": 0.89, "0 to 1.5 eV": 0.51}, "shares_at_the_fermi_level_percent": {"Ni 3d": 81, "As 4p": 8, "Sb 5p": 6, "As 4s": 1, "Sb 5s": 1, "the rest": 4}, "states_at_the_fermi_level_per_eV_per_atom_of_its_element": {"Ni 3d": 0.95, "Sb 5s": 0.042, "Sb 5p": 0.45, "As 4s": 0.045, "As 4p": 0.55}}, "structure": {"cell": {"a": 3.639, "c": 7.213}, "sites": [["Ni", "1a", 0, 0, 0], ["Ni", "1b", 0, 0, 0.5], ["Ni", "4i", 0, 0.5, 0.2618], ["Sb", "1c", 0.5, 0.5, 0], ["As", "1d", 0.5, 0.5, 0.5]], "relaxed_in": "r²SCAN", "starting_structure": "a calculated one from the Alexandria database"}, "ground_state": {"method": "r²SCAN", "program": "our DFT code", "energy_above_hull_meV_per_atom": 68, "magnetic_order": "ferromagnetic", "kind_of_order_is_decided_in_this_method": false}, "notes_on_the_results": {"notes": ["Within 1.5 eV of the Fermi level the density of states, per eV and atom and averaged over about 0.1 eV, is highest (3.69) at −1.45 eV. It stays above half of that from −1.78 to −0.98 eV, which reaches beyond those 1.5 eV. Within 1.5 eV of the Fermi level it is lowest (0.28) at the upper end of that range.", "The remaining notes are on the crystal's structure and ground state.", "The magnetic order is undecided, since the lowest states are too close to rank with confidence. DFT often gives a metal weak moments that the real one lacks, so this one's may not be real."]}, "run_times": {"this_property": ["Our DFT code, r²SCAN single point with density of states, 2 runs (8 atoms, 2,916-point k-mesh for the density of states, spin-polarised): 2.8 min (500 k-points) and 3.0 min (1,800 k-points) on 16 vCPUs (Intel Xeon)."]}}